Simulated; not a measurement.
{"formula": "YbB2", "space_group": "P6/mmm", "property": "orbital make-up of the electronic states", "method": {"name": "r²SCAN, with Löwdin's projections of the states", "program": "our DFT code", "known_error": "In our tests on 61 crystals, our DFT code and VASP agreed within 0.05 eV on a centre and 1 point on a share nine times in ten, but another choice of orbitals often changes a share by 10 to 60% of itself, and typically moves a centre by 0.1 eV, or by 0.3 for an early metal's d and 0.7 for a metal's p."}, "notes": ["Our DFT code projects the states on free atoms' orbitals, made orthogonal by Löwdin's method, and our own script averages over energy, so counts and shares are approximate.", "A shell's centre is the mean energy of the middle 80% of its filled states, over all its element's atoms, and its marks are the means around their 10% and 90% points. Its count includes its share of the bonds, so a formally empty shell has one too.", "Energies are from the Fermi level, and states are counted down to −12 eV, or −17 for Yb 5d and B 2p. A shell may have gaps between its marks, so its centre is a mean and needn't be a level. Weight in a distant band can pull a mark far out, and the centre too.", "Densities of states are of both spins, and are converged to about 5%, except beside narrow peaks and in dips. Those at the Fermi level are averaged over about 0.1 eV, so beside a steep edge they take in its tail.", "The rest of the states lies in shells that aren't named, such as most elements' outer s, or in no orbital, as between the atoms. Most metals' empty p shells aren't projected on, so their neighbours' counts and shares take in part of that weight.", "The d shell of Yb is wide enough to take in part of the neighbours' states, so its weight in the filled states and at the Fermi level can be too high.", "These states are calculated without spin–orbit coupling, which would split Yb 4f.", "The remaining notes are on the crystal's structure and ground state.", "r²SCAN binds trivalent Yb too weakly, by about 0.6 eV for each Yb atom beyond its usual error, and divalent YbCl₂ by 0.4, in our tests against measurement. It also puts Yb's filled 4f levels too high, which narrows the gap of a compound of divalent Yb or closes it."], "caution": "The crystal's structure or ground state is in some doubt; see the notes after the results.", "structure": {"cell": {"a": 3.237, "c": 3.822}, "sites": [["Yb", "1a", 0, 0, 0], ["B", "2d", "1/3", "2/3", 0.5]], "relaxed_in": "r²SCAN", "starting_structure": "a measured one from the Crystallography Open Database"}, "values": {"filled_shells": {"Yb 5d": {"electrons_per_atom": 1.9, "centre_eV": -3.91, "lower_mark_eV": -9.3, "upper_mark_eV": -0.5}, "Yb 4f": {"electrons_per_atom": 13.4, "centre_eV": -0.72, "lower_mark_eV": -1.1, "upper_mark_eV": -0.2}, "B 2p": {"electrons_per_atom": 2.4, "centre_eV": -2.97, "lower_mark_eV": -7.2, "upper_mark_eV": -0.7}}, "states_at_the_fermi_level_per_eV_per_atom": 1.57, "mean_states_per_eV_per_atom_in_ranges_from_the_fermi_level": {"−1.5 to 0 eV": 3.27, "−0.3 to 0 eV": 2.18, "0 to 0.3 eV": 0.64, "0 to 1.5 eV": 0.35}, "shares_at_the_fermi_level_percent": {"Yb 4f": 84, "B 2p": 9, "Yb 5d": 7, "the rest": 1}, "states_at_the_fermi_level_per_eV_per_atom_of_its_element": {"Yb 5d": 0.32, "Yb 4f": 3.95, "B 2p": 0.2}}, "ground_state": {"method": "r²SCAN", "program": "our DFT code", "energy_above_hull_meV_per_atom": 16, "magnetic_order": "antiferromagnetic", "kind_of_order_is_decided_in_this_method": false}, "notes_on_the_results": {"notes": ["Within 1.5 eV of the Fermi level the density of states, per eV and atom and averaged over about 0.1 eV, is highest (8.87) at −0.85 eV. It stays above half of that from −0.97 to −0.68 eV. Within 1.5 eV of the Fermi level it is lowest (0.20) at the upper end of that range.", "The remaining notes are on the crystal's structure and ground state.", "The magnetic order is undecided, since the lowest states are too close to rank with confidence. DFT often gives a metal weak moments that the real one lacks, so this one's may not be real.", "Spin–orbit coupling takes the ground state's density of states at the Fermi level from 1.57 to 2.02 per eV per atom. So large a change may come from a sharp peak, and is then unreliable.", "Spin–orbit coupling takes the ground state's largest spin moment from 0.38 to 0.20 μB."]}, "run_times": {"this_property": ["Our DFT code, r²SCAN single point with density of states (6 atoms, 693 k-points, 4,080-point k-mesh for the density of states, spin-polarised): 34 s on 16 vCPUs (AMD EPYC)."]}}